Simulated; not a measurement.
{"formula": "Ba2SrSi6", "space_group": "P6/mmm", "property": "plasma frequency and Fermi velocity", "method": {"name": "r²SCAN", "program": "The DFT code and BoltzTraP2 26.3.1", "known_error": "In our tests on 28 metals, its plasma frequencies missed the measured ones by 13% in the median and were mostly too high, most of all in the magnets Fe and FeSn, at 1.7 and 2.6 times the measured."}, "notes": ["BoltzTraP2 interpolated the bands from 3302 irreducible k-points. The sums over the Fermi surface are at 300 K, without spin–orbit coupling. The plasma frequency is Drude's, unscreened. All electrons are taken to have one mean free path λ, which isn't calculated. Correlations that make electrons heavier are left out."], "values": {"plasma_frequency_eV": 5.04, "rms_fermi_velocity_1e5_m_per_s": 6.43, "resistivity_times_mean_free_path_1e-16_ohm_m2": 13.2, "lowest_plasma_frequency_eV": 2.88, "highest_plasma_frequency_eV": 5.82, "resistivity_times_mean_free_path_along_best_axis_1e-16_ohm_m2": 10.1, "resistivity_times_mean_free_path_along_worst_axis_1e-16_ohm_m2": 34.0}, "structure": {"cell": {"a": 7.119, "c": 5.002}, "sites": [["Ba", "2c", "1/3", "2/3", 0], ["Sr", "1a", 0, 0, 0], ["Si", "6k", 0.3324, 0, 0.5]], "relaxed_in": "r²SCAN", "starting_structure": "a calculated one from the Alexandria database"}, "ground_state": {"method": "r²SCAN", "program": "dft", "energy_above_hull_meV_per_atom": 76, "magnetic_order": "none"}, "notes_on_the_results": {"notes": ["The plasma frequency is 5.82 eV in the ab plane and 2.88 along c, with a root mean square of 5.04. On their own k-mesh, these sums have 0.57 states per eV and atom at the Fermi level.", "The resistivity times λ is 10.1 × 10⁻¹⁶ Ω m² in the ab plane and 34.0 along c, with a harmonic mean of 13.2."]}, "run_times": {"this_property": ["r²SCAN single point with band energies, 2 runs (9 atoms, 288 k-points): 17 s (bands at 84 k-points) and 18 s (bands at 40 k-points) on 4 vCPUs (Intel Xeon).", "r²SCAN single point with band energies, 10 runs (9 atoms, 288 k-points): from 6 s (bands at 210 k-points) to 33 s (bands at 518 k-points) on 16 vCPUs, summing to 2.1 min.", "BoltzTraP2, band interpolation and Boltzmann transport, 5 runs (9 atoms): from 5 s (6 bands, 84 irreducible k-points) to 16 s (6 bands, 1,330 irreducible k-points) on 4 vCPUs (AMD EPYC), summing to 40 s.", "BoltzTraP2, band interpolation and Boltzmann transport (9 atoms, 6 bands, 3,302 irreducible k-points): 69 s on 32 vCPUs (AMD EPYC).", "Together these used 76 vCPU-minutes."]}}